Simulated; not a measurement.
{"formula": "ZrSnTe4", "space_group": "Cmc2_1", "property": "piezoelectric response", "method": {"name": "r²SCAN+rVV10, from the Berry phases and stresses of strained cells, the Born charges and the vibrations at Γ, at 0 K, with the response to a field in r²SCAN", "program": "dft", "known_error": "In our tests of r²SCAN on three crystals like wurtzite, d₃₃ was 2 to 20% from the measured one, and a soft crystal's coefficients, or those whose electrons' and atoms' parts largely cancel, can be much further off."}, "notes": ["The coefficients are the independent ones of one domain, in Voigt's notation, with x along a and y in the plane of a and b. e is for a held strain, and d for a free crystal. Both change sign in the inverted crystal.", "The values leave out spin–orbit coupling."], "caution": "Some of these results are doubtful; see the notes after them.", "structure": {"cell": {"a": 4.075, "b": 16.439, "c": 11.46}, "sites": [["Zr", "4a", 0, 0.1497, 0], ["Sn", "4a", 0, 0.2754, 0.1899], ["Te", "4a", 0, 0.1099, 0.7364], ["Te", "4a", 0, 0.2256, 0.4306], ["Te", "4a", 0, 0.4, 0.6811], ["Te", "4a", 0, 0.4821, 0.4737]], "relaxed_in": "r²SCAN+rVV10", "starting_structure": "a calculated one, made by putting other elements into a structure from the Materials Project or the Crystallography Open Database and relaxing it with the learned potential PET-OMat"}, "values": {"largest_longitudinal_e_C_per_m2": 0.25, "largest_longitudinal_d_pC_per_N": 7.9, "largest_shear_d_pC_per_N": 16.1, "size_of_hydrostatic_d_pC_per_N": 4.8, "largest_longitudinal_g_mV_m_per_N": 67.8, "largest_thickness_coupling_k2_percent": 1.4, "largest_shear_thickness_coupling_k2_percent": 3.6, "largest_clamped_film_e31f_C_per_m2": 0.21, "largest_harvesting_figure_GPa": 0.41, "e_C_per_m2": {"e15": 0.02, "e24": 0.21, "e31": 0.03, "e32": 0.11, "e33": 0.18}, "d_pC_per_N": {"d15": 0.8, "d24": 16.1, "d31": -0.6, "d32": 3.1, "d33": 2.3}, "elastic_constants_GPa": {"C11": 81.4, "C12": 13.9, "C13": 13.2, "C22": 27.8, "C23": 13.8, "C33": 61.8, "C44": 12.8, "C55": 18.9, "C66": 14.9}}, "ground_state": {"method": "r²SCAN+rVV10", "program": "dft", "energy_above_hull_meV_per_atom": 5, "magnetic_order": "none"}, "notes_on_the_results": {"notes": ["The longitudinal e is largest in size along (x, y, z) = (0.00, 0.71, 0.71), at +0.25 C/m². Of that, −0.04 comes from the electrons with the atoms held, and +0.29 from the atoms' shifts, to which the vibration at 148 cm⁻¹ (56% Te and 44% Sn, by kinetic energy) gives +0.16.", "A plate's most nearly longitudinal thickness vibration has a coupling k² of up to 1.4%, with the plate's normal along (x, y, z) = (0.00, 0.88, 0.47). Along it, the static permittivity with the cell held is 12.0, and the stiffness against stretching is 34 GPa. A shear thickness vibration's k² is up to 3.6%, with the normal along b. Its motion is along (x, y, z) = (0.00, 0.00, 1.00), with an e of 0.21 C/m² in size and a stiffness at zero field of 12.8 GPa. The static permittivity along that normal is 10.1.", "In a film that its substrate holds in the plane, the transverse coefficient e₃₁,f, which is the charge on its faces for a stretch in the plane, is up to 0.21 C/m² in size, with the film's normal along (x, y, z) = (0.00, 0.90, 0.44). With that normal, e₃₁,f is −0.21 C/m² for a stretch along (x, y, z) = (0.00, −0.44, 0.90), against −0.05 for one across that. Of the −0.21, −0.25 comes from the electrons with the atoms held, and +0.04 from the atoms' shifts. The harvesting figure e₃₁,f²/ε is up to 0.41 GPa, with the normal along (x, y, z) = (0.00, 0.91, 0.41), where the film's relative permittivity is 11.8.", "In size, the largest longitudinal d is 7.9 pC/N, along (x, y, z) = (0.00, 0.79, 0.62). The largest voltage coefficient g of a plate with electrodes on its faces, which is d over the free crystal's permittivity, both along its normal, is 67.8 mV m/N, along (x, y, z) = (0.00, 0.85, 0.53). The largest shear coefficient of any cut is 16.1 pC/N in size, with the field along b, and the shear in a plane that contains the field. The hydrostatic coefficient, which is the polarisation that an equal pressure on all sides gives, is 4.8 pC/N in size. For a field along the polar axis, in whichever sense gives the larger result, the least of the three principal strain coefficients is −0.6 pC/N. That is no further from zero than its error of 0.8 pC/N, so its sign isn't settled.", "The remaining notes are on the crystal's structure and ground state.", "In r²SCAN+rVV10, a gap as narrow as this crystal's is often half the real one, or less."]}, "run_times": {"this_property": ["r²SCAN+rVV10 finite-difference Γ-point phonons with their ground state (12 atoms, 120 k-points): 4.0 min on 16 vCPUs (Intel Xeon 6975P-C).", "r²SCAN DFPT permittivity and Born charges with their ground state (12 atoms, 120 k-points, further k-points of its own for the field's response): 8 s on one H100 GPU.", "r²SCAN+rVV10 single point with Berry-phase polarisation, 7 runs (12 atoms, 484 k-points): 1.7 to 6.3 min each on 4 vCPUs, summing to 26 min.", "Together these used 2.8 vCPU-hours and 8 s of an H100."]}}